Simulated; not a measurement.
{"formula": "Co6NiPt", "space_group": "C2/m", "property": "magnetic moments under pressure", "method": {"name": "r²SCAN, from cells of slightly less and more volume with the shape and atoms relaxed, at 0 K", "program": "dft", "known_error": "In our tests of r²SCAN on three strongly magnetic metals, the net moment's fall with pressure was within 12% of the measured one in two of them, but three times too small in YFe₂, and in 29 crystals whose d ln m/d ln V was 1 or more, another meta-GGA found no magnetic order in half, and typically differed by a factor of two in the rest."}, "notes": ["The values leave out spin–orbit coupling.", "The remaining notes are on the crystal's structure and ground state.", "r²SCAN puts the magnetic metals Cr, Fe and Co too low in energy beside many of their compounds, so one that has been made can seem unstable, most of all where that element is among its competing phases.", "r²SCAN can give a metal moments that are too large, or that the real one lacks, and can choose the wrong order."], "values": {"log_moment_slope_with_log_volume": 0.46, "hydrostatic_bulk_modulus_GPa": 210}, "structure": {"cell": {"a": 7.938, "b": 3.597, "c": 7.165, "beta": 116.63}, "sites": [["Co", "4i", 0.2441, 0, 0.3614], ["Co", "4i", 0.2545, 0, 0.8835], ["Co", "4i", 0.501, 0, 0.2407], ["Ni", "2a", 0, 0, 0], ["Pt", "2c", 0, 0, 0.5]], "relaxed_in": "r²SCAN", "starting_structure": "a calculated one from the Alexandria database"}, "ground_state": {"method": "r²SCAN", "program": "dft", "energy_above_hull_meV_per_atom": 43, "magnetic_order": "ferromagnetic"}, "notes_on_the_results": {"notes": ["With 2% less and more volume (steps of 0.02 in ln V), and the shape and atoms relaxed, in the same magnetic order, the pressure changes by +4.42 and −4.00 GPa, which is a bulk modulus of 210 GPa. Each 1% of volume changes a by 0.28%, b by 0.35% and c by 0.38%, and the angles too.", "The integral of the spin density's size, which is 1.78 μB per atom, changes by −0.93% when squeezed and by +0.90% when stretched, so d ln m/d ln V is 0.46. The net moment changes by −0.117 and +0.116 μB per formula unit."]}, "run_times": {"this_property": ["r²SCAN relaxation in a fixed cell, 9 runs (8 atoms, 1,024 k-points, spin-polarised): from 49 s (2 steps) to 2.2 min (4 steps) on 16 vCPUs (Intel Xeon), summing to 11 min."]}}